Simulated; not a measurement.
{"formula": "HfNbBi", "space_group": "C2/m", "property": "plasma frequency and Fermi velocity", "method": {"name": "r²SCAN", "program": "The DFT code and BoltzTraP2 26.3.1", "known_error": "In our tests on 28 metals, its plasma frequencies missed the measured ones by 13% in the median and were mostly too high, most of all in the magnets Fe and FeSn, at 1.7 and 2.6 times the measured."}, "notes": ["BoltzTraP2 interpolated the bands from 431 irreducible k-points. The sums over the Fermi surface are at 300 K, without spin–orbit coupling. The plasma frequency is Drude's, unscreened. All electrons are taken to have one mean free path λ, which isn't calculated. Correlations that make electrons heavier are left out."], "structure": {"cell": {"a": 10.818, "b": 3.628, "c": 7.616, "beta": 108.8}, "sites": [["Hf", "4i", 0.0825, 0, 0.2153], ["Nb", "4i", 0.3599, 0, 0.054], ["Bi", "4i", 0.1634, 0, 0.6562]], "relaxed_in": "r²SCAN", "starting_structure": "a calculated one from the Alexandria database"}, "values": {"plasma_frequency_eV": 3.42, "rms_fermi_velocity_1e5_m_per_s": 3.82, "resistivity_times_mean_free_path_1e-16_ohm_m2": 18.6, "lowest_plasma_frequency_eV": 2.07, "highest_plasma_frequency_eV": 4.61, "resistivity_times_mean_free_path_along_best_axis_1e-16_ohm_m2": 10.6, "resistivity_times_mean_free_path_along_worst_axis_1e-16_ohm_m2": 38.8}, "ground_state": {"method": "r²SCAN", "program": "dft", "energy_above_hull_meV_per_atom": 64, "magnetic_order": "none"}, "notes_on_the_results": {"notes": ["The plasma frequency is 4.61 eV along b, 3.10 at 6° from a and 2.07 at 6° from the normal to the ab plane, with a root mean square of 3.42. On their own k-mesh, these sums have 0.72 states per eV and atom at the Fermi level.", "The resistivity times λ is 10.6 × 10⁻¹⁶ Ω m² along b, 24.0 at 9° from a and 38.8 at 9° from the normal to the ab plane, with a harmonic mean of 18.6."]}, "run_times": {"this_property": ["r²SCAN single point with band energies, 3 runs (6 atoms, 375 k-points): from 15 s (bands at 148 k-points) to 26 s (bands at 320 k-points) on 16 vCPUs (Intel Xeon), summing to 61 s.", "BoltzTraP2, band interpolation and Boltzmann transport, 2 runs (6 atoms, 5 bands): 4 s (148 irreducible k-points) and 6 s (431 irreducible k-points) on 4 vCPUs (AMD EPYC).", "Together these used 17 vCPU-minutes."]}}